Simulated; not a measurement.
{"formula": "C18H14BrNO", "space_group": "P2_1", "property": "refractive index and optical absorption", "method": {"name": "r²SCAN+rVV10 by independent particles, moved to HSE06's gap, without excitons, local fields, phonons or spin–orbit coupling", "program": "dft", "known_error": "In our tests on three crystals of molecules or rare-gas atoms the refractive index was 6 to 9% too high, partly because their relaxed cells are denser than the measured ones."}, "notes": ["Local fields, which are strong in a molecule or a molecular ion, would lower the index most along its bonds, and can halve the birefringence, though they hardly changed a carbonate's.", "The onsets rest on HSE06's gap, which is too narrow in such crystals, and leave out excitons, which lower a real edge and so take back much of that error, or reverse it. In our two tests, that gap lay 0.3 and 0.4 eV above the measured edge of absorption.", "Coordinates of k are in the reciprocal axes of the conventional cell."], "caution": "The crystal's structure or ground state is in some doubt; see the notes after the results.", "values": {"refractive_index_at_long_wavelengths": 2.01, "electronic_permittivity": 4.03, "refractive_index_at_589_nm": 2.28, "refractive_index_at_589_nm_by_polarisation": {"at 31° from c": 2.02, "along b": 2.02, "at 23° from a": 2.73}, "birefringence_at_long_wavelengths": 0.408, "birefringence_at_589_nm": 0.712, "abbe_number": null, "onset_of_direct_absorption_at_1_per_μm_eV": 2.49, "onset_above_band_gap_eV": 0.02, "onset_of_direct_absorption_at_10_per_μm_eV": 2.49, "direct_absorption_at_589_nm_per_μm": 0, "efficiency_of_an_ideal_solar_cell_0.5_μm_thick_by_direct_absorption_percent": 12.7}, "structure": {"cell": {"a": 6.067, "b": 8.544, "c": 13.38, "beta": 98.04}, "sites": [["C", "2a", 0.0154, 0, 0.207], ["C", "2a", 0.0874, 0.2553, 0.4617], ["C", "2a", 0.111, 0.008, 0.1174], ["C", "2a", 0.1177, 0.8988, 0.282], ["C", "2a", 0.1502, 0.1566, 0.5418], ["C", "2a", 0.1501, 0.3693, 0.2991], ["C", "2a", 0.2175, 0.2696, 0.3826], ["C", "2a", 0.2774, 0.5852, 0.7073], ["C", "2a", 0.2701, 0.3808, 0.2205], ["C", "2a", 0.2956, 0.9204, 0.1024], ["C", "2a", 0.2997, 0.8088, 0.267], ["C", "2a", 0.3489, 0.0708, 0.5457], ["C", "2a", 0.3918, 0.8175, 0.1771], ["C", "2a", 0.4156, 0.179, 0.3845], ["C", "2a", 0.4123, 0.2201, 0.8405], ["C", "2a", 0.4623, 0.6867, 0.7], ["C", "2a", 0.4638, 0.2892, 0.2193], ["C", "2a", 0.4787, 0.0822, 0.4694], ["H", "2a", 0.065, 0.8231, 0.5424], ["H", "2a", -0.0037, 0.4348, 0.2973], ["H", "2a", 0.0574, 0.8942, 0.3544], ["H", "2a", 0.0474, 0.1453, 0.6015], ["H", "2a", 0.2164, 0.4548, 0.1559], ["H", "2a", 0.2356, 0.4981, 0.6481], ["H", "2a", 0.3012, 0.7231, 0.8497], ["H", "2a", 0.304, 0.2836, 0.8849], ["H", "2a", 0.3647, 0.9311, 0.0323], ["H", "2a", 0.3754, 0.7329, 0.3272], ["H", "2a", 0.3146, 0.1842, 0.7694], ["H", "2a", 0.4017, -0.0056, 0.6094], ["H", "2a", 0.3701, 0.5134, 0.5245], ["H", "2a", 0.4652, 0.1137, 0.8827], ["O", "2a", 0.4318, 0.8006, 0.861], ["N", "2a", 0.1665, 0.5944, 0.7832], ["Br", "2a", 0.0167, 0.6438, 0.9869]], "relaxed_in": "r²SCAN+rVV10", "starting_structure": "a measured one from the Crystallography Open Database"}, "ground_state": {"method": "r²SCAN+rVV10", "program": "dft", "energy_above_hull_meV_per_atom": 215, "magnetic_order": "none"}, "notes_on_the_results": {"notes": ["Every transition is moved up by 0.58 eV, which makes the least direct gap 2.49 eV, as in HSE06. That is also its band gap, to within 0.02 eV.", "The transition across r²SCAN+rVV10's least direct gap, at a point near k = (0, 0.39, 0.5), is allowed: its Kane energy 2|p|²/m is 1.54 eV, as a mean over polarisations. Several states lie at each end, and the Kane energy is summed over those at one end.", "Some polarisation reaches 1 per μm at 2.49 eV, and at 3.38 eV all of them do, a spread of 0.90 eV. The first polarisation lies at 6° from a and the last at 26° from c, 79° apart.", "Up to 9 eV, the mean ε₂, smoothed by 0.1 eV, has 6 peaks, of which the lowest in energy and the most prominent are 4.2 at 2.6 eV, 2.3 at 4.0 eV, 4.5 at 4.7 eV and 4.0 at 5.5 eV.", "The mean index rises by 0.4773 from 656 to 486 nm, for an Abbe number of 2.7, which doesn't count, since the crystal absorbs at or near those wavelengths.", "Sunlight (AM1.5G) offers 6.6 mA/cm² above the band gap of 2.47 eV, of which a film 500 nm thick on a mirror, with no reflection at its front, absorbs 6.4. With only the radiative loss of a perfect absorber with that gap, a film's efficiency would be 12.7%.", "The remaining notes are on the crystal's structure and ground state.", "Its volume ends 6% smaller than in the measured structure from which it began. The calculation leaves out thermal and zero-point expansion.", "In our tests on crystals of molecules, so narrow a gap in r²SCAN+rVV10 was typically 25 to 40% narrower than HSE06's, which may itself be too narrow."]}, "run_times": {"this_property": ["HSE06 single point with band energies (70 atoms, 16 k-points, bands at 6 k-points): 79 s on 32 vCPUs (Intel Xeon).", "r²SCAN+rVV10 single point with independent-particle optics (70 atoms, 30 k-points, 271 bands, k·p interpolation between the k-points): 92 s on 16 vCPUs (Intel Xeon).", "r²SCAN+rVV10 single point with independent-particle optics (70 atoms, 30 k-points, 1 k-point for the optics, 90 empty bands): 64 s on 16 vCPUs (Intel Xeon).", "Together these used 84 vCPU-minutes."]}}